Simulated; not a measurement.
{"formula": "ScCo3C", "space_group": "Pm-3m", "property": "dilute substitutional solute", "of": {"solute": "Cu"}, "method": {"name": "r²SCAN supercell, relaxed in a fixed cell and corrected for its strain", "program": "dft", "known_error": "In pure non-magnetic metals, plain r²SCAN missed 22 measured heats of solution by 0.13 eV on average and up to 0.5, 32 changes of volume by 0.6 Å³ and up to 3.8, with transition metals' the worst, and 18 bindings with a vacancy by 0.07 eV and up to 0.2, and all three heats at saturation were 0.3 to 0.7 eV too high; no compound was checked; no magnet was checked in this functional."}, "notes": ["One atom of Cu took the place of one of Co or Sc or C in a ferromagnetic supercell of 60 atoms that repeats every 9.4 Å, and the atoms were relaxed in the fixed cell. Each of three unlike sites was calculated.", "The remaining notes are on the crystal's structure and ground state.", "r²SCAN puts the magnetic metals Cr, Fe and Co too low in energy beside many of their compounds, so one that has been made can seem unstable, most of all where that element is among its competing phases.", "r²SCAN can give a metal moments that are too large, or that the real one lacks, and can choose the wrong order."], "caution": "Some of these results are doubtful; see the notes after them.", "structure": {"cell": {"a": 3.833}, "sites": [["Sc", "1a", 0, 0, 0], ["Co", "3c", 0, 0.5, 0.5], ["C", "1b", 0.5, 0.5, 0.5]], "relaxed_in": "r²SCAN", "starting_structure": "a calculated one from the Materials Project"}, "values": {"replaces": "Co", "heat_of_solution_from_its_element_eV": 0.65, "chemical_potential_of_the_replaced_atom_for_that_heat_from_its_element_eV": 0.0, "heat_of_solution_at_saturation_eV": 0.74, "change_of_volume_Å3_per_solute_atom": 3.9}, "ground_state": {"method": "r²SCAN", "program": "dft", "energy_above_hull_meV_per_atom": 84, "magnetic_order": "ferromagnetic"}, "notes_on_the_results": {"notes": ["Its heat of solution on Co is 0.65 eV, counted from fcc Cu (space group Fm-3m). By these energies the host lies above a mixture of other phases, and so can't grow in equilibrium. The conditions that those would set stand in for its growth, with a chemical potential, counted from the element at 0 K, of 0.00 eV for Co. The heat would be 1.93 eV on Sc and 2.98 eV on C. At saturation the heat on Co is 0.74 eV, with chemical potentials, counted from the elements at 0 K, of −0.09 eV for Cu and 0.00 eV for Co, in equilibrium with elemental Co, solid ScCo₂ from the Materials Project and solid Sc₂Co₃Cu₄ (structure by analogy). That heat depends on how stable solid Sc₂Co₃Cu₄ really is, for which only a predicted structure was used. The higher the heat at saturation, the less dissolves. The host lies 84 meV per atom above its competing phases of other formulas, and is taken as level with them for the chemical potentials, which is a convention: setting them by the host and some of those phases could move a heat by many times that much.", "With the Cu on Co, relaxing moves the nearest atoms: 2 C by 0.04 Å outwards. The Cu stays on the site, and as nearest neighbours has 2 C at 1.96 Å. By the cell's stress and the host's bulk modulus, each atom of Cu would swell the crystal by 3.9 Å³, or 35% of a mean atom's volume. The Cu has next to no moment. It changes the crystal's net moment by +0.45 μB.", "On Sc the Cu would change the volume by −6.5 Å³, has a moment of 0.14 μB against the host's, and has 12 Co at 2.69 Å. On C it would change the volume by +15.8 Å³, has next to no moment, and has 6 Co at 2.12 to 2.32 Å.", "No site between the atoms was calculated. Each cell was relaxed again after the Cu had been pushed 0.3 Å off its place, so that no symmetry could hold it. That lowered the cell's energy by 0.29 eV for the lone Cu on C, and the results above are for that form. A lower form may still have been missed. Zero-point motion and the entropy of vibrations are left out."]}, "run_times": {"this_property": ["Choice of a supercell: 2 s on 16 vCPUs (AMD EPYC).", "r²SCAN single point, 3 runs (5 atoms, 2,592 k-points, spin-polarised): 81 to 93 s each on 4 vCPUs (Intel Xeon), summing to 4.5 min.", "r²SCAN single point, 12 runs (60 atoms, spin-polarised): from 37 s (3×3×3 k-mesh) to 8.4 min (6×6×6 k-mesh) on 16 vCPUs, summing to 34 min.", "r²SCAN relaxation in a fixed cell, 10 runs (60 atoms, 3×3×3 k-mesh, spin-polarised): from 57 s to 4.1 min (both of those: 5 steps) on 16 vCPUs, summing to 22 min.", "Together these used 15 vCPU-hours.", "Its runs, timed or not, include those on the perfect crystal, but not any shared ones behind its elements' energies and its competing phases."]}}